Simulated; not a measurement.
{"formula": "Eu3Al2As4", "space_group": "C2/c", "property": "electric field gradients and quadrupole couplings", "method": {"name": "r²SCAN+rVV10", "program": "dft", "known_error": "In our tests on 74 crystals, none a known magnet or with a U, 83 quadrupole couplings lay typically 10% from the measured ones, but small ones can be far off, and in four salts with nearly degenerate d orbitals Fe's Mössbauer splittings were mostly 1.6 to 3 times too large."}, "notes": ["The gradients are for atoms at rest. Vzz is the tensor's principal value of largest size. A coupling is the size of eQVzz/h, for the isotope's tabulated quadrupole moment Q (Stone, IAEA, INDC(NDS)-0833, 2021). A site's number counts its element's sites in the structure's order.", "Spin–orbit coupling is left out, which can move the gradients at and beside Eu. In our tests it moved some heavy elements' by next to nothing, and Bi's in Bi₂Se₃ by over half.", "We haven't compared a gradient at Eu with measurement, so the known error doesn't cover it.", "The gradients are those of the magnetic state, whose order, uneven filling of the orbitals or slight distortion can give a site a gradient or an asymmetry that the structure's symmetry forbids. Where it makes a site's atoms differ, the largest is given. An NQR line leaves out the hyperfine field of that order, which would split it.", "The remaining notes are on the crystal's structure and ground state.", "r²SCAN can make the volume of a compound of divalent Eu 5% too small."], "caution": "Some of these results are doubtful; see the notes after them.", "structure": {"cell": {"a": 13.251, "b": 10.296, "c": 6.667, "beta": 90.59}, "sites": [["Eu", "4e", 0, 0.0983, 0.25], ["Eu", "8f", 0.1204, 0.3722, 0.9689], ["Al", "8f", 0.2049, 0.1243, 0.5849], ["As", "8f", 0.1131, 0.3267, 0.4749], ["As", "8f", 0.1569, 0.0857, 0.9339]], "relaxed_in": "r²SCAN+rVV10", "starting_structure": "a calculated one from the Materials Project"}, "values": {"sites": {"Eu1": {"Vzz_1e21_V_per_m2": -4.51, "asymmetry": 0.79, "isotope": "151Eu", "quadrupole_coupling_size_MHz": 98.5, "highest_NQR_line_MHz": 26.9}, "Eu2": {"Vzz_1e21_V_per_m2": 7.72, "asymmetry": 0.3, "isotope": "151Eu", "quadrupole_coupling_size_MHz": 169, "highest_NQR_line_MHz": 49.7}, "Al": {"Vzz_1e21_V_per_m2": 0.39, "asymmetry": 0.52, "isotope": "27Al", "quadrupole_coupling_size_MHz": 1.39, "highest_NQR_line_MHz": 0.397}, "As1": {"Vzz_1e21_V_per_m2": -6.15, "asymmetry": 0.16, "Vzz_axis": "at 79° to its shortest bond (to Al)", "isotope": "75As", "quadrupole_coupling_size_MHz": 46.3, "highest_NQR_line_MHz": 23.2}, "As2": {"Vzz_1e21_V_per_m2": 8.79, "asymmetry": 0.6, "Vzz_axis": "at 42° to its shortest bond (to Al)", "isotope": "75As", "quadrupole_coupling_size_MHz": 66.1, "highest_NQR_line_MHz": 35.0}}}, "ground_state": {"method": "r²SCAN+rVV10", "program": "dft", "energy_above_hull_meV_per_atom": 0, "magnetic_order": "ferromagnetic"}, "notes_on_the_results": {"notes": ["By Löwdin's projections, As1's p orbital along the axis of Vzz holds 1.41 electrons, and the two across it 1.27 each on average; As2's p orbital along the axis of Vzz holds 1.19 electrons, and the two across it 1.37 each on average. These counts move charge from anions to cations, so they compare only between sites with like neighbours, and to about 0.03 electron. In our tests an imbalance of under 0.2 electron followed the gradient poorly.", "At Eu1, Eu2 and Al, a coarser mesh of k-points may change the gradient by up to a quarter, or by 0.04 × 10²¹ V/m² where it is small.", "The remaining notes are on the crystal's structure and ground state.", "r²SCAN puts europium's filled 4f states too high, which often closes a gap, and then makes its magnetic order unreliable. In that functional the crystal's electrons nearly fill whole bands, so the real one may well be a semiconductor.", "r²SCAN+rVV10 can choose the wrong magnetic order in a metal."]}, "run_times": {"this_property": ["r²SCAN+rVV10 single point with electric field gradients, 2 runs (18 atoms, spin-polarised): 2.1 min (192 k-points) and 3.5 min (448 k-points) on 16 vCPUs (AMD EPYC).", "r²SCAN+rVV10 single point (18 atoms, 192 k-points, spin-polarised): 2.4 min on 16 vCPUs (AMD EPYC).", "Together these used 2.2 vCPU-hours."]}}